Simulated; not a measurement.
{"formula": "LaZn3P3", "space_group": "P6_3/m", "property": "effective masses", "method": {"name": "r²SCAN without spin–orbit coupling or phonons, as the bare bands' conductivity masses, averaged over each edge's carriers at 300 K", "program": "The DFT code and BoltzTraP2 26.3.1", "known_error": "In our tests against HSE06 with spin–orbit coupling, r²SCAN's mean masses were 8% off for the electrons of 12 semiconductors and 13% off for the holes of nine, which were mostly too light."}, "notes": ["A carrier's mass is the harmonic mean over directions.", "The distance to the next band is the least at one k-point, among the states within 0.1 eV of the edge."], "caution": "The crystal's structure or ground state is in some doubt; see the notes after the results.", "structure": {"cell": {"a": 9.569, "c": 3.969}, "sites": [["La", "2c", "1/3", "2/3", 0.25], ["Zn", "6h", 0.3543, 0.0368, 0.25], ["P", "6h", 0.4152, 0.305, 0.25]], "relaxed_in": "r²SCAN", "starting_structure": "a calculated one from the Alexandria database"}, "values": {"electron_mass_mₑ": 0.46, "electron_masses_by_direction_mₑ": {"in the ab plane": 0.49, "along c": 0.41}, "electron_density_of_states_mass_mₑ": 1.1, "effective_density_of_conduction_states_at_300_K_per_cm3": 3e+19, "conduction_bottom_at": "M", "distance_to_the_next_conduction_band_eV": 0.18, "hole_mass_mₑ": 0.32, "hole_masses_by_direction_mₑ": {"in the ab plane": 0.61, "along c": 0.16}, "hole_density_of_states_mass_mₑ": 0.38, "effective_density_of_valence_states_at_300_K_per_cm3": 5.9e+18, "valence_top_at": "Γ", "distance_to_the_next_valence_band_eV": 0.42}, "ground_state": {"method": "r²SCAN", "program": "dft", "energy_above_hull_meV_per_atom": 33, "magnetic_order": "none"}, "notes_on_the_results": {"notes": ["The remaining notes are on the crystal's structure and ground state.", "The crystal lies 33 meV per atom above another structure of this formula, one built by analogy with a form of LaZn₃As₃, in space group Pnma.", "At its size, the gap in r²SCAN is typically 20 to 40% too narrow, by our tests, and can be under half the real one."]}, "run_times": {"this_property": ["r²SCAN single point with band energies (14 atoms, 128 k-points, bands at 30 k-points): 17 s on 4 vCPUs (AMD EPYC).", "r²SCAN single point with band energies, 5 runs (14 atoms, 128 k-points): from 15 s (bands at 247 k-points) to 22 s (bands at 320 k-points) on 16 vCPUs (AMD EPYC), summing to 88 s.", "BoltzTraP2, band interpolation and Boltzmann transport (14 atoms, 5 bands, 450 irreducible k-points): 16 s on 4 vCPUs (Intel Xeon).", "Together these used 26 vCPU-minutes."]}}